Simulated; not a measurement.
{"formula": "Rb3NbS4", "space_group": "Pnma", "property": "Bader charges", "method": {"name": "r²SCAN+rVV10, with Bader's analysis of the density", "program": "our DFT code", "known_error": "In our tests on over 100 crystals, our DFT code's and VASP's mean charges of an element differed by 0.01 e in the median, and by about 0.3 e at most, in perchlorates, where our DFT code's match a calculation with all the electrons."}, "notes": ["A Bader charge is not an oxidation state: in a salt it's usually smaller, and in an alloy it also counts how the atoms share the space.", "Our own script averages the atoms' charges, and gives any maximum of the density on a bond between two like atoms of a non-metal or metalloid to those atoms.", "The remaining notes are on the crystal's structure and ground state.", "The gap in r²SCAN+rVV10 is typically 20 to 30% too narrow, by our tests."], "values": {"mean_charges_e": {"Rb": 0.83, "Nb": 1.92, "S": -1.1}, "mean_basin_volumes_Å3": {"Rb": 28.6, "Nb": 14.3, "S": 37.8}}, "structure": {"cell": {"a": 9.56, "b": 10.964, "c": 9.611}, "sites": [["Rb", "4c", 0.1419, 0.25, 0.0853], ["Rb", "8d", 0.0509, 0.5419, 0.2904], ["Nb", "4c", 0.2181, 0.25, 0.5161], ["S", "4c", -0.0019, 0.25, 0.4225], ["S", "4c", 0.1997, 0.25, 0.752], ["S", "8d", 0.1669, 0.5779, 0.9499]], "relaxed_in": "r²SCAN+rVV10", "starting_structure": "a measured one from the Crystallography Open Database"}, "ground_state": {"method": "r²SCAN+rVV10", "program": "our DFT code", "energy_above_hull_meV_per_atom": 0, "magnetic_order": "none"}, "run_times": {"this_property": ["Our DFT code, r²SCAN+rVV10 single point with Bader charges (32 atoms, 36 k-points): 22 s on 16 vCPUs (AMD EPYC)."]}}